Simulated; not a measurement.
{"film": "amorphous In–Ga–Zn oxide (In:Ga:Zn = 1:2:1)", "defect": "an oxygen vacancy", "method": "Plane-wave PAW DFT in VASP 6.6.1, with the potentials In_d, Ga_d_GW, Zn, O and H, at 450 eV, in a periodic amorphous cell of about 72 metal atoms, made self-consistent at the one k-point (¼, ¼, ¼). Each run begins with a rough one in PBEsol, which in a charged cell gives a BRMIX warning, as it starts from neutral atoms. Every run is a single point at a structure that r²SCAN relaxed in our DFT code, in a cell that a learned potential had quenched. A defect's structure is a minimum from a search about one site. It needn't be the lowest there, nor its charge the stable one. The cell has one defect for about 100 O, and a uniform background cancels any charge. Its O are matched to the perfect film's by the least movement, which also names any vacant site, and a distance from the defect is from the nearest of that site and its H. The O K edge is the absorption of X-rays by one O's 1s electron, in the dipole approximation, as the mean of three polarisations. The cell is made self-consistent, without spin, with a whole 1s electron or half of one taken from that O and from the cell, in the meta-GGA r²SCAN or LAK. With that density held, the empty levels are found at four special k-points. A line's energy is its level, plus the cost in total energy of the whole hole in the same functional, plus one constant for each method, which puts crystalline ZnO's highest peak at 537.6 eV, the median of seven published spectra, which span 1.1 eV. Lines are Gaussians, 1 eV wide at half height, and there are no vibrations or excitations of a second electron. Everything is for 528 to 548 eV. The edge is where the cross-section first reaches 0.25 Mb, the mean energy is weighted by it, and a peak is a maximum that stands out by 3% of the highest. An initial-state shift is the depth of r²SCAN's 1s level with no hole, less the mean in the perfect cell. For that, the levels of the half of the atoms that lie furthest from the defect are aligned with the perfect cell's. The O is the hydroxyl's, or at a vacancy the one within 4 Å whose level the vacancy changes most, up or down. It's compared with the O at the same site of the perfect film. A film's spectrum would be the mean over all its O. The initial-state shifts aren't corrected for the charged defect's periodic images or background. In, Ga and Zn count as bonded to O within 2.65, 2.35 and 2.5 Å, and to H within 2.45, 2.2 and 2.25, and H to O within 1.3.", "film's_making": "The film is modelled by 8 cubic, periodic and stoichiometric cells of 171 atoms, with no surface and no hydrogen of their own. A learned potential cooled each from a melt, at 10 K/ps from 1,900 to 700 K, at no pressure. r²SCAN relaxed the cells to zero pressure, though a cube keeps a shear stress of about 1 GPa, and aged them: it put a vacancy (neutral, and +2) or a proton at each O, or a hydride beside each metal atom, relaxed, undid that and relaxed again, and kept any form that was over 0.04 eV lower with no O–O or metal–metal bond. A wider search can still find lower ones. A sputtered or ALD film isn't made so, and its structure may differ.", "known_errors": "At three sites in r²SCAN with a whole hole, a 3×3×3 mesh in place of the four k-points changed the cross-section by 1% on average, and moved the edge and peaks by at most 0.1 eV, though a faint peak can come or go. No larger cell was tried, and no second code has repeated a spectrum.", "lab_check": "Six measured peaks of crystalline β-Ga₂O₃, In₂O₃ and Mg(OH)₂ were compared with our nearest ones. On the scale that we had fixed beforehand, from the highest peaks of ZnO and MgO, r²SCAN's with a whole hole were 1.0 eV off on average, or 30% of the peaks' spacing, which misses our bar of 15%. That matched different peaks of MgO, so after seeing the spectra we set the scale here on ZnO alone. On it the miss is 0.5 eV (15%) with a whole hole in either functional, which is no fresh test. Half a hole does as well on the oxides, but gives no separate first peak in the hydroxide. The heights weren't checked, and we found no measured spectrum of a film like these or of a defect.", "series": "O K edges: oxygen vacancies in amorphous In–Ga–Zn oxide (In:Ga:Zn = 1:2:1)", "cell": {"name": "cell 1, site 142", "atoms_with_no_defect": "In18 Ga36 Zn18 O99", "side_Å": 12.86, "film's_density_g/cm³": 5.66}, "charge": "+2", "metals_about_the_vacant_site_in_the_perfect_film": "InGa2", "atoms_within_4_Å_of_the_defect_or_described_below,_by_their_numbers_in_this_cell,_xyz_in_Å": "the vacant site: 0.00 0.00 0.00; O 167: 1.35 -0.39 -0.47; Ga 33: -0.03 -1.46 -1.30; O 94: -1.69 -1.28 -0.63; In 8: 0.21 2.41 0.27; Ga 36: 2.34 -0.18 1.11; Zn 54: -2.43 0.51 -0.83; O 110: 1.51 1.40 1.62; O 95: -1.21 2.11 -1.23; O 165: 0.29 -0.75 -2.99; In 6: 2.09 0.24 -2.35; O 102: -0.92 2.40 2.05; O 79: 1.86 -0.99 2.80; In 16: 0.13 1.08 3.34; O 122: 0.48 -3.22 -1.42; O 91: 1.42 2.28 -2.38; O 155: -1.10 -0.61 3.52; O 108: -3.54 1.42 0.58; O 106: -2.31 -2.71 1.82", "about_this_form": ["The film doesn't go back once this defect is undone, so its changes include a lasting rearrangement."], "O": "atom 110", "is": "the most changed O within 4 Å", "neighbours_(and_how_many_O_each_metal_has)": "Ga at 1.86 Å (4 O), In at 2.13 Å (5 O), In at 2.23 Å (5 O), In at 2.31 Å (6 O)", "from_the_defect_Å": 2.62, "in_the_perfect_film": "Ga at 1.79 Å (4 O), In at 2.10 Å (5 O), In at 2.20 Å (6 O)", "moved_from_there_Å": 0.23, "initial-state_shift_in_r²SCAN_eV": 0.44, "of_which_the_change_from_the_perfect_film_eV": 0.7, "absorption_in_the_perfect_film": {"cross-section_in_Mb_at_every_0.5_eV_from_528_eV": {"r²SCAN, whole hole": "0.00 0.00 0.00 0.00 0.01 0.07 0.18 0.30 0.47 0.65 0.71 0.72 0.77 0.77 0.69 0.62 0.59 0.55 0.50 0.53 0.60 0.65 0.67 0.69 0.73 0.73 0.72 0.69 0.63 0.54 0.47 0.44 0.44 0.42 0.37 0.32 0.31 0.33 0.34 0.35 0.34", "r²SCAN, half a hole": "0.00 0.00 0.00 0.00 0.03 0.10 0.21 0.33 0.51 0.62 0.61 0.64 0.77 0.89 0.88 0.80 0.71 0.59 0.53 0.59 0.66 0.70 0.71 0.83 0.92 0.90 0.83 0.81 0.78 0.68 0.59 0.59 0.57 0.51 0.45 0.40 0.39 0.40 0.41 0.39 0.37", "LAK, whole hole": "0.00 0.00 0.00 0.00 0.02 0.09 0.19 0.30 0.48 0.65 0.68 0.70 0.76 0.74 0.66 0.58 0.56 0.55 0.50 0.52 0.57 0.61 0.64 0.67 0.72 0.70 0.69 0.68 0.62 0.54 0.47 0.43 0.44 0.41 0.36 0.31 0.29 0.31 0.33 0.34 0.33"}, "peaks_in_eV_(and_Mb)": {"r²SCAN, whole hole": "534.2 (0.78), 540.1 (0.74)", "r²SCAN, half a hole": "534.6 (0.90), 540.1 (0.92)", "LAK, whole hole": "534.1 (0.76), 540.0 (0.72)"}, "edge_eV": {"r²SCAN, whole hole": 531.31, "r²SCAN, half a hole": 531.18, "LAK, whole hole": 531.3}, "mean_energy_eV": {"r²SCAN, whole hole": 538.76, "r²SCAN, half a hole": 539.02, "LAK, whole hole": 538.74}}, "absorption_with_the_defect": {"cross-section_in_Mb_at_every_0.5_eV_from_528_eV": {"r²SCAN, whole hole": "0.00 0.00 0.00 0.00 0.00 0.01 0.04 0.12 0.36 0.76 1.01 0.91 0.85 0.77 0.60 0.49 0.47 0.49 0.47 0.47 0.53 0.60 0.69 0.76 0.82 0.87 0.89 0.83 0.68 0.55 0.49 0.44 0.40 0.38 0.39 0.40 0.41 0.38 0.34 0.36 0.36", "r²SCAN, half a hole": "0.00 0.00 0.00 0.00 0.00 0.02 0.07 0.20 0.44 0.79 0.97 0.93 0.89 0.88 0.76 0.60 0.56 0.52 0.48 0.50 0.57 0.68 0.75 0.79 0.90 1.04 1.07 0.96 0.82 0.73 0.64 0.56 0.53 0.51 0.50 0.51 0.47 0.42 0.42 0.44 0.42", "LAK, whole hole": "0.00 0.00 0.00 0.00 0.00 0.01 0.06 0.16 0.42 0.80 0.95 0.84 0.81 0.73 0.57 0.47 0.45 0.47 0.47 0.47 0.52 0.57 0.63 0.71 0.78 0.83 0.83 0.77 0.66 0.55 0.50 0.45 0.41 0.39 0.38 0.39 0.40 0.36 0.33 0.34 0.35"}, "peaks_in_eV_(and_Mb)": {"r²SCAN, whole hole": "533.0 (1.01), 540.9 (0.89)", "r²SCAN, half a hole": "533.0 (0.98), 540.8 (1.08)", "LAK, whole hole": "532.9 (0.95), 540.7 (0.84)"}, "edge_eV": {"r²SCAN, whole hole": 531.82, "r²SCAN, half a hole": 531.63, "LAK, whole hole": 531.72}, "mean_energy_eV": {"r²SCAN, whole hole": 538.99, "r²SCAN, half a hole": 539.2, "LAK, whole hole": 538.96}}, "change_from_the_perfect_film_eV": {"edge": {"r²SCAN, whole hole": 0.51, "r²SCAN, half a hole": 0.44, "LAK, whole hole": 0.42}, "mean energy": {"r²SCAN, whole hole": 0.22, "r²SCAN, half a hole": 0.18, "LAK, whole hole": 0.22}}, "run_times": ["r²SCAN ground state, with core levels and field gradients, in VASP, 2 runs (170 to 171 atoms): 694 to 716 s each on 16 vCPUs (AMD EPYC).", "r²SCAN single point with a core hole, and its absorption at that density, in VASP, 2 runs (170 to 171 atoms): 2,269 to 2,786 s each on 16 vCPUs (AMD EPYC, Intel Xeon).", "r²SCAN single point with half a core hole, and its absorption at that density, in VASP, 2 runs (170 to 171 atoms): 2,784 to 2,914 s each on 16 vCPUs (AMD EPYC, Intel Xeon).", "LAK single point with a core hole, and its absorption at that density, in VASP, 2 runs (170 to 171 atoms): 2,325 to 2,569 s each on 16 vCPUs (AMD EPYC).", "LAK ground state, with core levels and field gradients, in VASP, 2 runs (170 to 171 atoms): 752 to 845 s each on 16 vCPUs (AMD EPYC)."]}